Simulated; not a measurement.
{"formula": "Ba2BiRhO6", "space_group": "Fm-3m", "property": "orbital make-up of the electronic states", "method": {"name": "r²SCAN, with Löwdin's projections of the states", "program": "our DFT code", "known_error": "In our tests on 61 crystals, our DFT code and VASP agreed within 0.05 eV on a centre and 1 point on a share nine times in ten, but another choice of orbitals often changes a share by 10 to 60% of itself, and typically moves a centre by 0.1 eV, or by 0.3 for an early metal's d and 0.7 for a metal's p."}, "notes": ["Our DFT code projects the states on free atoms' orbitals, made orthogonal by Löwdin's method, and our own script averages over energy, so counts and shares are approximate.", "A shell's centre is the mean energy of the middle 80% of its filled states, over all its element's atoms, and its marks are the means around their 10% and 90% points. Its count includes its share of the bonds, so a formally empty shell has one too.", "What a shell has below the lowest energy that is counted, as in the 2s bands of N, O and F, is left out, so its count can be short.", "Energies are from the Fermi level, and states are counted down to −12 eV, or −17 for Ba 5p and Bi 6s. A shell may have gaps between its marks, so its centre is a mean and needn't be a level. Weight in a distant band can pull a mark far out, and the centre too.", "Densities of states are of both spins, and are converged to about 5%, except beside narrow peaks and in dips. Those at the Fermi level are averaged over about 0.1 eV, so beside a steep edge they take in its tail.", "The rest of the states lies in shells that aren't named, such as most elements' outer s, or in no orbital, as between the atoms. Most metals' empty p shells aren't projected on, so their neighbours' counts and shares take in part of that weight.", "The empty d shell of Ba is projected on for the shares, and not for the counts.", "The d shell of Ba is wide enough to take in part of the neighbours' states, so its weight at the Fermi level can be too high.", "These states are calculated without spin–orbit coupling, which would split Ba 5p and Bi 6p.", "The remaining notes are on the crystal's structure and ground state.", "Without a U, r²SCAN can turn an insulating oxide or halide with moments into a metal.", "The magnetic orders were compared without spin–orbit coupling, which is strong on Rh, and can change which is lowest.", "r²SCAN can give a metal moments that are too large, or that the real one lacks, and can choose the wrong order."], "values": {"filled_shells": {"Ba 5p": {"electrons_per_atom": 5.9, "centre_eV": -11.85, "lower_mark_eV": -12.1, "upper_mark_eV": -11.3}, "Bi 6s": {"electrons_per_atom": 1.6, "centre_eV": -8.27, "lower_mark_eV": -10.4, "upper_mark_eV": -0.7}, "Bi 6p": {"electrons_per_atom": 1.2, "centre_eV": -5.02, "lower_mark_eV": -6.8, "upper_mark_eV": -2.0}, "Rh 4d": {"electrons_per_atom": 6.8, "centre_eV": -4.02, "lower_mark_eV": -6.3, "upper_mark_eV": -0.5}, "O 2p": {"electrons_per_atom": 5.1, "centre_eV": -2.95, "lower_mark_eV": -5.9, "upper_mark_eV": -1.2}}, "states_at_the_fermi_level_per_eV_per_atom": 0.55, "mean_states_per_eV_per_atom_in_ranges_from_the_fermi_level": {"−1.5 to 0 eV": 0.46, "−0.3 to 0 eV": 0.4, "0 to 0.3 eV": 0.6, "0 to 1.5 eV": 0.13}, "shares_at_the_fermi_level_percent": {"Rh 4d": 49, "O 2p": 42, "Ba 5d": 3, "Bi 6s": 2, "Bi 6p": 1, "the rest": 3}, "states_at_the_fermi_level_per_eV_per_atom_of_its_element": {"Ba 5d": 0.089, "Bi 6s": 0.099, "Bi 6p": 0.044, "Rh 4d": 2.69, "O 2p": 0.39}}, "structure": {"cell": {"a": 8.45}, "sites": [["Ba", "8c", 0.25, 0.25, 0.25], ["Bi", "4a", 0, 0, 0], ["Rh", "4b", 0.5, 0.5, 0.5], ["O", "24e", 0.2665, 0, 0]], "relaxed_in": "r²SCAN", "starting_structure": "a calculated one from the Open Quantum Materials Database"}, "ground_state": {"method": "r²SCAN", "program": "our DFT code", "energy_above_hull_meV_per_atom": 65, "magnetic_order": "ferromagnetic"}, "notes_on_the_results": {"notes": ["Within 1.5 eV of the Fermi level the density of states, per eV and atom and averaged over about 0.1 eV, is highest (0.69) at −0.90 eV. Unaveraged, it is under 0.002, as in a gap or a very light band, from about +0.41 to +1.61 eV."]}, "run_times": {"this_property": ["Our DFT code, r²SCAN single point with density of states, 2 runs (10 atoms, 7×7×7 k-mesh, 14×14×14 k-mesh for the density of states, spin-polarised): 10 to 15 s each on 16 vCPUs (AMD EPYC).", "Of these, the runs added for the analysis of the shells (methods run: r²SCAN) used 2.7 vCPU-minutes.", "Of these, the runs added for the analysis of the Fermi level (methods run: r²SCAN) used 4.0 vCPU-minutes.", "A calculation may also rest on runs that weren't added for it."]}}